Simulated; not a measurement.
{"material": "amorphous Hf₈₉La₁₁ oxynitride with 5% N", "family": "amorphous high-κ oxides", "design": {"base": "Hf", "second": "La", "second_percent": 11, "third": null, "third_percent": 0, "fourth": null, "fourth_percent": 0, "nitrogen": 5}, "nominal_atomic_percent": {"Hf": 30.72, "La": 3.8, "N": 3.27, "O": 62.21}, "method": "One cell of this glass, which learned potentials quenched from the melt and DFT then relaxed. One cell's values scatter about the glass's. Springs kept the hot anions from pairing. So fast a quench leaves more disorder than a real glass has, and the composition may really crystallise or unmix. VASP then calculated the cells in r²SCAN+rVV10 at one k-point, without spin. A learned potential proposes how the ions follow a strain or a field, and directions in which it slides are pinned. That can leave one cell's modulus a fifth too high. The moduli are Voigt's averages, an upper bound. Neighbours are counted within 1.32 times the cation's usual distance to its three nearest anions, and their means are over the cations. The mean bond length averages each kind of bond's median. The formation energy is from the elements' crystals and molecules, with no correction. The electrons' responses are plain r²SCAN's. The spectrum is of independent electrons on a finer mesh, with the empty bands raised by HSE06's shift. Tauc's line is fitted where α is 30,000 to 200,000 per cm, and no gap is given where it ends well below the cells' lowest transitions. The index is at 633 nm, from ε∞ in a finite field, with that spectrum's dispersion.", "check_against_measurements": {"summary": "Against measurements on dense films and bulk glasses of oxides and oxynitrides, this method's mean error, and its root-mean-square error in a change, were: density 1% low and 5% (45 cases); Young's modulus 18% low and 21% (29 cases); index 1% high and 3% (34 cases); dielectric constant κ 3% low and 37% (76 cases); Tauc gap 13% low and 23% (31 cases, and 1 with no value). Over amorphous materials of all sorts, they were 1% high and 2% for 50 bond lengths, and 1% high and 13% for 53 coordination numbers. No formation energy or thermal conductivity was compared.", "properties": {"density": {"bar": "met", "least_change_taken_as_resolved": "12%"}, "Young's modulus": {"bar": "missed, with an error in a change of 21% (23% among films), against a bar of 11% and 64% for predicting no change", "least_change_taken_as_resolved": "26%"}, "refractive index": {"bar": "missed, with an error in a change of 4.1% among films, against a bar of 3.5% and 19% for predicting no change", "least_change_taken_as_resolved": "7%"}, "dielectric constant κ": {"bar": "missed, with an error in a change of 37% (45% among films), against a bar of 15% and 90% for predicting no change", "least_change_taken_as_resolved": "57%"}, "Tauc gap": {"bar": "missed, with an error in a change of 23%, against a bar of 9% and 39% for predicting no change", "least_change_taken_as_resolved": "26%"}, "mean bond length": {"bar": "missed, with an error in a change of 2.7% among films, against a bar of 2% and 22% for predicting no change", "least_change_taken_as_resolved": "4%"}, "mean coordination number": {"bar": "missed, with an error in a change of 13% (15% among films), against a bar of 10% and 69% for predicting no change", "least_change_taken_as_resolved": "17%"}}}, "atoms_in_the_cell": {"Hf": 31, "La": 4, "N": 4, "O": 62}, "density_g_per_cm3": 9.12, "youngs_modulus_gpa": 144.843, "mean_coordination": 6.457, "mean_bond_length_angstrom": 2.162, "formation_energy_ev_per_atom": -3.589, "bulk_modulus_gpa": 136.638, "shear_modulus_gpa": 54.727, "failures": [], "structure_from_the_learned_potential": {"cubic_cell_side_angstrom": 10.93, "positions_angstrom": {"Hf": [[4.942, 9.616, 2.25], [3.221, 4.679, 5.993], [4.577, 1.982, 7.733], [7.896, 8.206, 2.322], [10.214, 2.661, 1.638], [7.882, 10.717, 10.751], [1.834, 8.809, 3.441], [7.345, 1.2, 2.64], [3.831, 4.307, 1.835], [5.101, 1.999, 4.63], [9.977, 7.331, 4.647], [9.577, 5.534, 0.156], [1.584, 7.857, 6.677], [2.447, 7.339, 0.544], [4.593, 6.67, 8.254], [1.368, 2.052, 6.586], [4.583, 9.756, 9.97], [6.407, 4.852, 5.912], [10.314, 4.73, 6.485], [10.708, 10.282, 1.426], [10.244, 8.431, 9.805], [4.578, 6.708, 3.891], [1.102, 4.977, 3.369], [5.799, 6.326, 0.223], [6.792, 2.944, 10.75], [10.126, 10.353, 4.744], [8.62, 2.05, 5.342], [7.693, 5.716, 8.521], [8.316, 4.506, 3.425], [9.794, 2.381, 8.738], [1.682, 10.334, 8.86]], "La": [[4.123, 10.014, 5.822], [2.563, 1.23, 1.978], [2.013, 4.282, 9.793], [7.422, 9.039, 7.498]], "N": [[3.782, 6.238, 10.12], [4.866, 3.459, 6.078], [3.119, 5.149, 3.961], [6.94, 2.646, 4.197]], "O": [[7.784, 4.725, 10.351], [4.081, 10.709, 0.744], [9.626, 8.983, 3.166], [0.714, 7.009, 3.462], [4.799, 6.205, 5.961], [10.464, 3.735, 10.607], [3.417, 7.919, 2.402], [2.984, 3.081, 0.429], [5.621, 0.339, 3.44], [2.119, 5.484, 1.445], [9.554, 2.759, 3.637], [7.012, 9.963, 1.687], [1.05, 3.15, 2.559], [2.723, 8.874, 9.955], [1.269, 8.854, 1.469], [5.196, 8.347, 0.497], [9.149, 6.8, 9.4], [2.89, 3.201, 7.779], [6.41, 7.16, 9.315], [6.515, 1.219, 0.761], [9.153, 9.086, 0.619], [9.066, 8.938, 5.797], [7.773, 6.699, 1.016], [3.59, 0.346, 8.786], [0.306, 10.137, 10.358], [8.84, 9.699, 9.058], [4.826, 8.648, 7.856], [5.83, 5.039, 8.023], [0.578, 8.577, 8.286], [9.118, 0.71, 1.678], [9.949, 4.89, 2.008], [10.217, 5.204, 4.483], [7.972, 3.195, 1.726], [2.64, 6.191, 7.38], [6.005, 8.248, 3.44], [8.358, 0.31, 4.344], [5.44, 4.227, 0.52], [6.425, 10.33, 9.472], [0.678, 10.655, 3.272], [0.63, 1.114, 8.315], [8.414, 4.136, 5.643], [6.341, 5.333, 4.013], [0.397, 6.778, 10.769], [5.605, 0.8, 6.396], [1.248, 3.92, 5.524], [10.714, 1.193, 5.591], [7.646, 6.532, 6.698], [10.829, 6.632, 6.512], [8.421, 6.689, 3.595], [3.056, 1.337, 5.792], [0.581, 8.843, 5.165], [4.104, 2.695, 3.009], [5.837, 2.471, 9.085], [8.56, 1.664, 10.148], [0.514, 1.21, 0.929], [9.037, 4.249, 8.081], [4.929, 6.037, 2.012], [0.38, 3.534, 7.8], [3.338, 10.227, 3.497], [3.037, 7.956, 5.052], [2.23, 9.769, 6.99], [8.709, 1.661, 7.295]]}}, "structure_relaxed_by_dft": {"cubic_cell_side_angstrom": 10.912, "positions_angstrom": {"Hf": [[4.922, 9.597, 2.246], [3.211, 4.665, 5.985], [4.584, 1.971, 7.724], [7.882, 8.195, 2.331], [10.192, 2.654, 1.617], [7.877, 10.704, 10.741], [1.817, 8.782, 3.446], [7.327, 1.168, 2.631], [3.8, 4.305, 1.822], [5.093, 2.009, 4.607], [9.923, 7.322, 4.68], [9.557, 5.539, 0.16], [1.589, 7.847, 6.667], [2.464, 7.322, 0.557], [4.589, 6.661, 8.23], [1.374, 2.061, 6.57], [4.569, 9.738, 9.96], [6.403, 4.839, 5.892], [10.28, 4.721, 6.479], [10.684, 10.246, 1.423], [10.238, 8.413, 9.797], [4.57, 6.69, 3.882], [1.063, 4.96, 3.373], [5.807, 6.279, 0.221], [6.802, 2.942, 10.734], [10.12, 10.341, 4.74], [8.61, 2.045, 5.319], [7.695, 5.719, 8.496], [8.299, 4.502, 3.405], [9.816, 2.385, 8.745], [1.68, 10.314, 8.836]], "La": [[4.135, 10.004, 5.793], [2.543, 1.229, 1.992], [1.998, 4.315, 9.764], [7.401, 9.081, 7.509]], "N": [[3.773, 6.198, 10.098], [4.871, 3.452, 6.072], [3.108, 5.132, 3.952], [6.936, 2.652, 4.138]], "O": [[7.747, 4.747, 10.333], [4.062, 10.69, 0.749], [9.598, 8.966, 3.177], [0.698, 6.988, 3.514], [4.783, 6.182, 5.951], [10.431, 3.721, 10.591], [3.404, 7.91, 2.405], [2.968, 3.088, 0.411], [5.601, 0.32, 3.455], [2.092, 5.49, 1.458], [9.552, 2.764, 3.633], [6.995, 9.95, 1.689], [1.052, 3.141, 2.545], [2.717, 8.849, 9.934], [1.238, 8.786, 1.476], [5.184, 8.327, 0.494], [9.104, 6.821, 9.404], [2.889, 3.18, 7.746], [6.385, 7.142, 9.296], [6.499, 1.218, 0.756], [9.135, 9.051, 0.627], [9.039, 8.945, 5.808], [7.766, 6.675, 1.035], [3.587, 0.343, 8.77], [0.323, 10.111, 10.354], [8.84, 9.714, 9.064], [4.819, 8.642, 7.825], [5.838, 5.047, 7.989], [0.566, 8.577, 8.261], [9.096, 0.691, 1.651], [9.946, 4.888, 2.007], [10.157, 5.19, 4.483], [8.003, 3.183, 1.696], [2.631, 6.171, 7.386], [5.985, 8.235, 3.44], [8.348, 0.304, 4.316], [5.446, 4.206, 0.539], [6.409, 10.319, 9.467], [0.672, 10.622, 3.263], [0.639, 1.119, 8.299], [8.388, 4.101, 5.65], [6.32, 5.326, 3.989], [0.4, 6.739, 10.718], [5.622, 0.793, 6.388], [1.235, 3.922, 5.501], [10.696, 1.203, 5.579], [7.72, 6.485, 6.648], [10.83, 6.611, 6.51], [8.393, 6.676, 3.591], [3.063, 1.347, 5.761], [0.565, 8.829, 5.174], [4.09, 2.693, 2.993], [5.854, 2.48, 9.059], [8.551, 1.665, 10.133], [0.509, 1.194, 0.923], [9.053, 4.256, 8.106], [4.886, 6.037, 1.988], [0.399, 3.538, 7.785], [3.319, 10.206, 3.487], [3.034, 7.934, 5.047], [2.23, 9.762, 6.964], [8.729, 1.703, 7.284]]}}, "run_times": ["melt and quench on the learned potential PET-MAD-S 1.6 (with VASP's single points, to correct its pressure), 6 runs (99 to 101 atoms): 6,794 to 8,739 s each on 4 vCPUs (AMD EPYC).", "r²SCAN+rVV10 relaxation in VASP, 6 runs (99 to 101 atoms): 507 to 7,673 s each on 16 vCPUs (AMD EPYC).", "r²SCAN response to a field in VASP, 4 runs (99 to 101 atoms): 1,934 to 3,340 s each on 16 vCPUs (AMD EPYC).", "r²SCAN+rVV10 force constants in VASP, 4 runs (99 to 101 atoms): 767 to 1,514 s each on 16 vCPUs (AMD EPYC, Intel Xeon).", "r²SCAN+rVV10 elastic constants in VASP, 6 runs (99 to 101 atoms): 1,106 to 1,808 s each on 16 vCPUs (AMD EPYC, Intel Xeon).", "HSE06 levels in VASP, 4 runs (99 to 101 atoms): 192 to 470 s each on 16 vCPUs (AMD EPYC).", "r²SCAN optical spectrum in VASP, 4 runs (99 to 101 atoms): 657 to 1,024 s each on 16 vCPUs (AMD EPYC, Intel Xeon)."]}